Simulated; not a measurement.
{"material": "amorphous Mg₀.₆Hf₀.₄O₁.₄ on SiGe", "family": "amorphous insulators on silicon, germanium and other cubic channels", "design": {"channel": "SiGe", "host": "Mg", "guest": "Hf", "share": 0.4, "nitrogen": 0}, "what": "one periodic stack of amorphous Mg₀.₆Hf₀.₄O₁.₄ and SiGe(001), with two interfaces", "formula": "Hf22Mg33Ge44O93Si44", "method": "A stack is periodic, with two abrupt interfaces on SiGe(001), and has no native oxide, interlayer, hydrogen or fixed charge. The insulator has just enough extra anions to take the electrons of the faces' cut bonds. The channel is an unstrained, ordered cell of eight atoms, and not a random alloy. The insulator was melted and quenched between the faces by the learned potential PET-MAD, with every mass set to 25 u, under restraints that keep the channel whole, its back bonds free of anions, the anions apart and the film unpolarised. Then r²SCAN relaxed it for up to about eight steps at one k-point, with the channel's inner planes held, and lined up the two sides by the potentials at their atoms. The insulator's edges are medians over 6 cells of the glass alone, which PET-MAD quenched and r²SCAN relaxed. They are from PBE0 with 1/ε∞ of exact exchange, in one snapshot of PET-MAD's zero-point and 300 K vibrations. The channel's edges are HSE06's at r²SCAN's lattice, with the valence edge raised as spin–orbit coupling raises r²SCAN's. The code is our DFT code, but for the channel's lattice and spin–orbit shift and the glass's ε∞, which are VASP's.", "check_against_measurements": {"summary": "This method failed its check, against internal photoemission from one group on 12 channels and photoemission from seven groups on silicon. Between channels, a change in the insulator's conduction edge over the channel's valence edge was 0.68 eV off (root mean square), where 0.5 was allowed and predicting no change gives 0.70. A change of insulator was 0.69 eV off for electrons, against 0.64, and 0.87 for holes, against 0.92. Without silica, both were about twice as far off as predicting no change. Against internal photoemission, the conduction edges of insulators other than silica lay 0.5 eV too low on silicon, on average, and 0.5 eV too high on germanium. Barriers for holes were 0.7 eV too high on average, and Al₂O₃'s and HfO₂'s on silicon 0.9 to 2.3 eV too high. Nine of the alloy channels weren't compared, SiGe among them. The channel's gap, which the barrier for electrons subtracts, is unchecked, as are the density, the permittivity and the bonds.", "properties": {}}, "caveats": ["The potential feels no long-range field, and it sets where the ions near the interface end up, and so the interface's dipole. Melting eight pairs again in r²SCAN moved their mean barriers by up to 0.7 eV, and the standard errors leave that out.", "A stack has a gap if r²SCAN gives it over 0.3 eV at its one k-point. The others are averaged in, and the mean is unsound if they are the majority.", "By our own rule, a cell is partly crystallised if its cations' strongest Bragg peak is over half a perfect crystal's. Glassy ones have 0.15 to 0.4 of it, and some lie between.", "The hybrid's gaps of these glasses can miss those of real films by about 2 eV either way. Silica's is 9.9 eV against a measured 8.9 (Afanas'ev and Stesmans, 2000)."], "this_stack": {"electron_barrier_ev": 2.475, "hole_barrier_ev": 2.86, "r2scan_gap_at_one_k_point_ev": 1.109}, "mean_of_all_stacks": {"electron_barrier_ev": 1.997, "hole_barrier_ev": 3.338, "percent_with_a_gap": 100.0}, "partly_crystallised": false, "strongest_bragg_peak_of_the_cations": 0.298, "mean_atom_of_the_channel_faces": {"bonds_to_insulator_anions": 2.0, "bonds_to_insulator_cations": 0.25, "bonds_along_the_face": 0.0, "share_with_under_four_bonds": 0.0}, "largest_force_left_ev_angstrom": 0.034, "quench_ps": 14.1, "structure_from_learned_potential": {"lattice_angstrom": [[11.106, 0.0, 0.0], [0.0, 11.106, 0.0], [0.0, 0.0, 30.809]], "sites_fractional": [["Si", 0.0051, 0.0182, 0.4474], ["Ge", 0.2208, 0.2309, 0.4567], ["Si", 0.977, 0.4537, 0.4554], ["Ge", 0.2584, 0.7571, 0.4565], ["Si", 0.4771, 0.9655, 0.4537], ["Ge", 0.7575, 0.2563, 0.4394], ["Si", 0.5225, 0.5188, 0.4534], ["Ge", 0.7285, 0.7292, 0.4504], ["Si", 0.1169, 0.3676, 0.4063], ["Ge", 0.377, 0.1201, 0.4115], ["Si", 0.1201, 0.873, 0.4091], ["Ge", 0.3807, 0.6256, 0.4087], ["Si", 0.6171, 0.3848, 0.4038], ["Ge", 0.8803, 0.1212, 0.398], ["Si", 0.612, 0.8667, 0.405], ["Ge", 0.8843, 0.6141, 0.411], ["Si", 0.0048, 0.2502, 0.3577], ["Ge", 0.2456, 0.9998, 0.3629], ["Si", 0.0022, 0.7467, 0.3635], ["Ge", 0.2467, 0.5002, 0.3636], ["Si", 0.4987, 0.248, 0.3628], ["Ge", 0.7406, 0.994, 0.3601], ["Si", 0.4972, 0.7447, 0.3595], ["Ge", 0.7503, 0.5033, 0.3607], ["Si", 0.1223, 0.125, 0.3154], ["Ge", 0.3778, 0.375, 0.3154], ["Si", 0.1223, 0.625, 0.3154], ["Ge", 0.3778, 0.875, 0.3154], ["Si", 0.6223, 0.125, 0.3154], ["Ge", 0.8778, 0.375, 0.3154], ["Si", 0.6223, 0.625, 0.3154], ["Ge", 0.8778, 0.875, 0.3154], ["Si", 0.0027, 0.0, 0.2704], ["Ge", 0.2472, 0.25, 0.2704], ["Si", 0.0027, 0.5, 0.2704], ["Ge", 0.2472, 0.75, 0.2704], ["Si", 0.5027, 0.0, 0.2704], ["Ge", 0.7472, 0.25, 0.2704], ["Si", 0.5027, 0.5, 0.2704], ["Ge", 0.7472, 0.75, 0.2704], ["Si", 0.1223, 0.375, 0.2253], ["Ge", 0.3778, 0.125, 0.2253], ["Si", 0.1223, 0.875, 0.2253], ["Ge", 0.3778, 0.625, 0.2253], ["Si", 0.6223, 0.375, 0.2253], ["Ge", 0.8778, 0.125, 0.2253], ["Si", 0.6223, 0.875, 0.2253], ["Ge", 0.8778, 0.625, 0.2253], ["Si", 0.0027, 0.25, 0.1802], ["Ge", 0.2472, 0.0, 0.1802], ["Si", 0.0027, 0.75, 0.1802], ["Ge", 0.2472, 0.5, 0.1802], ["Si", 0.5027, 0.25, 0.1802], ["Ge", 0.7472, 0.0, 0.1802], ["Si", 0.5027, 0.75, 0.1802], ["Ge", 0.7472, 0.5, 0.1802], ["Si", 0.1223, 0.125, 0.1352], ["Ge", 0.3778, 0.375, 0.1352], ["Si", 0.1223, 0.625, 0.1352], ["Ge", 0.3778, 0.875, 0.1352], ["Si", 0.6223, 0.125, 0.1352], ["Ge", 0.8778, 0.375, 0.1352], ["Si", 0.6223, 0.625, 0.1352], ["Ge", 0.8778, 0.875, 0.1352], ["Si", 0.0009, 0.0047, 0.089], ["Ge", 0.2451, 0.2543, 0.0872], ["Si", 0.0068, 0.4981, 0.0904], ["Ge", 0.2501, 0.7507, 0.0902], ["Si", 0.5023, 0.004, 0.0903], ["Ge", 0.7439, 0.2537, 0.0898], ["Si", 0.5008, 0.5053, 0.0878], ["Ge", 0.747, 0.7517, 0.0881], ["Si", 0.1223, 0.3831, 0.0398], ["Ge", 0.3895, 0.1381, 0.0448], ["Si", 0.1265, 0.8789, 0.0467], ["Ge", 0.3867, 0.6412, 0.0415], ["Si", 0.6205, 0.3794, 0.0431], ["Ge", 0.8815, 0.1387, 0.0441], ["Si", 0.6196, 0.8829, 0.0437], ["Ge", 0.8929, 0.6316, 0.0472], ["Si", 0.9799, 0.2774, 0.9954], ["Ge", 0.2711, 0.995, 0.0041], ["Si", 0.0235, 0.7453, 0.0013], ["Ge", 0.2352, 0.5394, 0.9972], ["Si", 0.5152, 0.2489, 0.9943], ["Ge", 0.7263, 0.0347, 0.0017], ["Si", 0.4892, 0.7869, 0.9936], ["Ge", 0.7723, 0.4947, 0.0042], ["O", 0.6133, 0.1456, 0.977], ["Mg", 0.2133, 0.6875, 0.685], ["Hf", 0.6762, 0.1131, 0.903], ["Mg", 0.046, 0.0511, 0.5335], ["Hf", 0.1239, 0.8512, 0.5895], ["O", 0.7566, 0.7983, 0.502], ["O", 0.0196, 0.5634, 0.816], ["Hf", 0.4185, 0.6529, 0.5976], ["O", 0.6875, 0.1318, 0.7282], ["Hf", 0.1208, 0.1713, 0.7775], ["O", 0.555, 0.7371, 0.9508], ["O", 0.0878, 0.784, 0.6532], ["Mg", 0.1262, 0.5831, 0.544], ["Mg", 0.3618, 0.8901, 0.542], ["O", 0.9402, 0.1661, 0.7629], ["O", 0.8756, 0.3757, 0.9806], ["O", 0.152, 0.6311, 0.7453], ["O", 0.9578, 0.4749, 0.7318], ["Hf", 0.1399, 0.4474, 0.7264], ["O", 0.9187, 0.0138, 0.675], ["Hf", 0.7884, 0.5342, 0.7092], ["O", 0.4457, 0.3094, 0.9541], ["Mg", 0.8782, 0.1761, 0.827], ["O", 0.5505, 0.0096, 0.4956], ["Hf", 0.1321, 0.1437, 0.9041], ["O", 0.4272, 0.2974, 0.8515], ["O", 0.4813, 0.299, 0.7322], ["O", 0.0818, 0.7296, 0.8889], ["O", 0.1173, 0.2711, 0.7143], ["O", 0.3193, 0.8138, 0.885], ["Mg", 0.8974, 0.3879, 0.6116], ["Mg", 0.7555, 0.7933, 0.7363], ["Mg", 0.6038, 0.0012, 0.7632], ["O", 0.9401, 0.8177, 0.9699], ["O", 0.967, 0.792, 0.8201], ["O", 0.7187, 0.0383, 0.561], ["O", 0.146, 0.3641, 0.79], ["O", 0.385, 0.6084, 0.663], ["Hf", 0.3822, 0.406, 0.9021], ["O", 0.4546, 0.4421, 0.4881], ["Hf", 0.9867, 0.6864, 0.7636], ["O", 0.7751, 0.9309, 0.7734], ["O", 0.2208, 0.7003, 0.5065], ["O", 0.456, 0.0071, 0.5878], ["Mg", 0.3095, 0.1929, 0.7113], ["O", 0.2137, 0.3131, 0.8965], ["O", 0.6221, 0.6163, 0.475], ["Hf", 0.0772, 0.9451, 0.6868], ["Mg", 0.9779, 0.6421, 0.6481], ["O", 0.3188, 0.8326, 0.7019], ["Mg", 0.2763, 0.6056, 0.7895], ["O", 0.8466, 0.523, 0.6489], ["O", 0.3709, 0.8764, 0.4734], ["Mg", 0.0752, 0.3258, 0.5394], ["Mg", 0.3976, 0.3599, 0.7878], ["Hf", 0.4587, 0.4346, 0.6912], ["O", 0.8698, 0.3543, 0.4688], ["O", 0.7403, 0.5479, 0.9518], ["O", 0.0607, 0.8448, 0.7395], ["O", 0.768, 0.303, 0.8145], ["O", 0.0642, 0.429, 0.5881], ["Mg", 0.6527, 0.3957, 0.8541], ["O", 0.3251, 0.4726, 0.7432], ["O", 0.8865, 0.7033, 0.7048], ["Mg", 0.2075, 0.4449, 0.6237], ["O", 0.5024, 0.7837, 0.5576], ["O", 0.2674, 0.5228, 0.8535], ["Hf", 0.1104, 0.4109, 0.8516], ["O", 0.1865, 0.9888, 0.6347], ["O", 0.1865, 0.0524, 0.7244], ["Hf", 0.8565, 0.086, 0.6136], ["O", 0.0989, 0.1187, 0.4697], ["Mg", 0.3697, 0.3858, 0.5366], ["Mg", 0.9261, 0.2903, 0.7133], ["Mg", 0.8214, 0.2632, 0.5275], ["O", 0.5946, 0.8501, 0.7268], ["Hf", 0.4215, 0.8004, 0.8284], ["Hf", 0.6504, 0.6478, 0.9026], ["Mg", 0.6887, 0.2211, 0.6732], ["O", 0.5689, 0.4342, 0.7971], ["O", 0.406, 0.1008, 0.6698], ["O", 0.1294, 0.5376, 0.668], ["Hf", 0.3614, 0.9463, 0.6453], ["O", 0.2668, 0.0499, 0.8692], ["O", 0.4804, 0.2744, 0.5673], ["Mg", 0.8327, 0.4172, 0.9168], ["O", 0.0445, 0.4773, 0.5004], ["Hf", 0.4812, 0.7311, 0.7085], ["Mg", 0.2339, 0.6563, 0.9038], ["Mg", 0.8782, 0.8088, 0.5535], ["Mg", 0.5557, 0.1269, 0.5446], ["O", 0.2454, 0.7814, 0.8073], ["Hf", 0.9341, 0.6413, 0.8658], ["O", 0.1893, 0.9524, 0.5418], ["O", 0.437, 0.9529, 0.7984], ["O", 0.5596, 0.5586, 0.5794], ["O", 0.5324, 0.5068, 0.8924], ["O", 0.793, 0.0452, 0.8609], ["Mg", 0.893, 0.9049, 0.9208], ["O", 0.7502, 0.3572, 0.7178], ["O", 0.7648, 0.3546, 0.5728], ["O", 0.5088, 0.0518, 0.8891], ["O", 0.5782, 0.7235, 0.8467], ["O", 0.2932, 0.5284, 0.9433], ["O", 0.297, 0.7977, 0.5997], ["Mg", 0.6406, 0.6834, 0.5427], ["O", 0.0262, 0.2104, 0.9525], ["O", 0.767, 0.5392, 0.8678], ["Hf", 0.1351, 0.8803, 0.8529], ["O", 0.9615, 0.1921, 0.5563], ["O", 0.9249, 0.978, 0.4892], ["Mg", 0.8138, 0.8856, 0.8318], ["O", 0.0363, 0.986, 0.8937], ["O", 0.5932, 0.5767, 0.7062], ["O", 0.1233, 0.0026, 0.8044], ["O", 0.5674, 0.3382, 0.6494], ["O", 0.2984, 0.5262, 0.5746], ["O", 0.8672, 0.2389, 0.6502], ["O", 0.3876, 0.8894, 0.9782], ["O", 0.5074, 0.8186, 0.6458], ["O", 0.4439, 0.6843, 0.775], ["Mg", 0.4344, 0.2284, 0.627], ["O", 0.7183, 0.1763, 0.4871], ["Mg", 0.6083, 0.3947, 0.5896], ["Hf", 0.414, 0.1213, 0.8329], ["O", 0.3115, 0.189, 0.7817], ["O", 0.7357, 0.7824, 0.5877], ["Mg", 0.366, 0.9666, 0.9169], ["O", 0.0454, 0.222, 0.8476], ["O", 0.8037, 0.7732, 0.8859], ["O", 0.1279, 0.6564, 0.9805], ["O", 0.2318, 0.2881, 0.5107], ["O", 0.7729, 0.6408, 0.7698], ["Mg", 0.2263, 0.9067, 0.7608], ["Hf", 0.651, 0.28, 0.7682], ["O", 0.5727, 0.143, 0.8034], ["O", 0.9895, 0.4791, 0.8945], ["O", 0.3236, 0.3461, 0.6585], ["O", 0.6956, 0.044, 0.6401], ["Hf", 0.6201, 0.9091, 0.6018], ["O", 0.7167, 0.2843, 0.9013], ["O", 0.0198, 0.7095, 0.5709], ["Mg", 0.7409, 0.9941, 0.4997], ["Mg", 0.611, 0.6053, 0.7955], ["Mg", 0.8399, 0.0473, 0.7334], ["O", 0.7659, 0.0054, 0.9467], ["O", 0.2388, 0.0562, 0.9525], ["O", 0.962, 0.9528, 0.5837]]}, "structure_after_r2scan": {"lattice_angstrom": [[11.106, 0.0, 0.0], [0.0, 11.106, 0.0], [0.0, 0.0, 30.809]], "sites_fractional": [["Si", 0.0041, 0.0168, 0.4467], ["Ge", 0.2183, 0.2284, 0.4559], ["Si", 0.9757, 0.4525, 0.4545], ["Ge", 0.2565, 0.7574, 0.4558], ["Si", 0.4752, 0.9642, 0.4531], ["Ge", 0.758, 0.2545, 0.4392], ["Si", 0.5215, 0.5155, 0.4527], ["Ge", 0.7255, 0.7276, 0.4505], ["Si", 0.1156, 0.3656, 0.4061], ["Ge", 0.3763, 0.1208, 0.412], ["Si", 0.119, 0.8713, 0.4089], ["Ge", 0.3788, 0.6249, 0.409], ["Si", 0.6179, 0.3815, 0.404], ["Ge", 0.8795, 0.1208, 0.3977], ["Si", 0.6107, 0.8647, 0.405], ["Ge", 0.882, 0.6148, 0.4117], ["Si", 0.0039, 0.2493, 0.3571], ["Ge", 0.2454, 0.9992, 0.3629], ["Si", 0.0006, 0.746, 0.3631], ["Ge", 0.2462, 0.4987, 0.3631], ["Si", 0.4976, 0.2474, 0.3624], ["Ge", 0.7396, 0.9923, 0.3598], ["Si", 0.4953, 0.743, 0.3592], ["Ge", 0.7499, 0.5019, 0.3607], ["Si", 0.1223, 0.125, 0.3154], ["Ge", 0.3778, 0.375, 0.3154], ["Si", 0.1223, 0.625, 0.3154], ["Ge", 0.3778, 0.875, 0.3154], ["Si", 0.6223, 0.125, 0.3154], ["Ge", 0.8778, 0.375, 0.3154], ["Si", 0.6223, 0.625, 0.3154], ["Ge", 0.8778, 0.875, 0.3154], ["Si", 0.0027, 0.0, 0.2704], ["Ge", 0.2472, 0.25, 0.2704], ["Si", 0.0027, 0.5, 0.2704], ["Ge", 0.2472, 0.75, 0.2704], ["Si", 0.5027, 0.0, 0.2704], ["Ge", 0.7472, 0.25, 0.2704], ["Si", 0.5027, 0.5, 0.2704], ["Ge", 0.7472, 0.75, 0.2704], ["Si", 0.1223, 0.375, 0.2253], ["Ge", 0.3778, 0.125, 0.2253], ["Si", 0.1223, 0.875, 0.2253], ["Ge", 0.3778, 0.625, 0.2253], ["Si", 0.6223, 0.375, 0.2253], ["Ge", 0.8778, 0.125, 0.2253], ["Si", 0.6223, 0.875, 0.2253], ["Ge", 0.8778, 0.625, 0.2253], ["Si", 0.0027, 0.25, 0.1802], ["Ge", 0.2472, 0.0, 0.1802], ["Si", 0.0027, 0.75, 0.1802], ["Ge", 0.2472, 0.5, 0.1802], ["Si", 0.5027, 0.25, 0.1802], ["Ge", 0.7472, 0.0, 0.1802], ["Si", 0.5027, 0.75, 0.1802], ["Ge", 0.7472, 0.5, 0.1802], ["Si", 0.1223, 0.125, 0.1352], ["Ge", 0.3778, 0.375, 0.1352], ["Si", 0.1223, 0.625, 0.1352], ["Ge", 0.3778, 0.875, 0.1352], ["Si", 0.6223, 0.125, 0.1352], ["Ge", 0.8778, 0.375, 0.1352], ["Si", 0.6223, 0.625, 0.1352], ["Ge", 0.8778, 0.875, 0.1352], ["Si", 0.0015, 0.003, 0.0894], ["Ge", 0.2455, 0.2533, 0.0879], ["Si", 0.0055, 0.4978, 0.0906], ["Ge", 0.2513, 0.7491, 0.0906], ["Si", 0.5021, 0.003, 0.0906], ["Ge", 0.745, 0.2516, 0.09], ["Si", 0.5012, 0.5035, 0.0882], ["Ge", 0.7473, 0.7507, 0.0889], ["Si", 0.1207, 0.3793, 0.0403], ["Ge", 0.3869, 0.1347, 0.0448], ["Si", 0.1261, 0.8759, 0.0472], ["Ge", 0.3858, 0.6365, 0.0414], ["Si", 0.62, 0.376, 0.0433], ["Ge", 0.881, 0.1339, 0.0439], ["Si", 0.6188, 0.8792, 0.0441], ["Ge", 0.8894, 0.6291, 0.0471], ["Si", 0.9791, 0.2729, 0.9961], ["Ge", 0.2703, 0.9892, 0.0048], ["Si", 0.0227, 0.7422, 0.0024], ["Ge", 0.2322, 0.5345, 0.9983], ["Si", 0.5148, 0.2441, 0.9952], ["Ge", 0.7249, 0.0302, 0.0024], ["Si", 0.4886, 0.7822, 0.9945], ["Ge", 0.7715, 0.4894, 0.0048], ["O", 0.6129, 0.1407, 0.9784], ["Mg", 0.2099, 0.679, 0.6853], ["Hf", 0.6739, 0.1052, 0.9035], ["Mg", 0.0432, 0.0461, 0.5332], ["Hf", 0.1214, 0.846, 0.5896], ["O", 0.7549, 0.7937, 0.5024], ["O", 0.0171, 0.5546, 0.8163], ["Hf", 0.4166, 0.6476, 0.5976], ["O", 0.6854, 0.1225, 0.7285], ["Hf", 0.1182, 0.1632, 0.7775], ["O", 0.5535, 0.7316, 0.9517], ["O", 0.0856, 0.7768, 0.6533], ["Mg", 0.1257, 0.5794, 0.5432], ["Mg", 0.3587, 0.8844, 0.5414], ["O", 0.9376, 0.157, 0.7633], ["O", 0.8742, 0.3706, 0.9815], ["O", 0.1488, 0.6223, 0.7456], ["O", 0.9547, 0.4659, 0.7321], ["Hf", 0.1369, 0.4387, 0.7261], ["O", 0.9176, 0.0064, 0.6752], ["Hf", 0.7856, 0.5253, 0.7093], ["O", 0.4444, 0.3026, 0.955], ["Mg", 0.8752, 0.1678, 0.8273], ["O", 0.5486, 0.0069, 0.4953], ["Hf", 0.1296, 0.1359, 0.9041], ["O", 0.4273, 0.289, 0.8527], ["O", 0.4776, 0.2897, 0.7323], ["O", 0.0789, 0.7209, 0.8897], ["O", 0.1138, 0.2628, 0.7145], ["O", 0.3181, 0.8049, 0.8856], ["Mg", 0.895, 0.3812, 0.6113], ["Mg", 0.752, 0.7845, 0.7363], ["Mg", 0.6008, 0.9922, 0.7633], ["O", 0.9396, 0.8135, 0.9706], ["O", 0.9638, 0.7834, 0.8204], ["O", 0.7155, 0.033, 0.561], ["O", 0.1433, 0.3563, 0.7902], ["O", 0.3817, 0.6003, 0.6628], ["Hf", 0.3793, 0.398, 0.9025], ["O", 0.4548, 0.4408, 0.4884], ["Hf", 0.984, 0.6785, 0.7637], ["O", 0.7715, 0.9213, 0.7739], ["O", 0.2208, 0.6996, 0.5062], ["O", 0.4537, 0.0007, 0.5878], ["Mg", 0.3117, 0.1822, 0.7127], ["O", 0.2119, 0.3042, 0.8965], ["O", 0.6208, 0.6134, 0.4744], ["Hf", 0.0756, 0.9375, 0.6873], ["Mg", 0.9753, 0.6342, 0.6481], ["O", 0.3163, 0.8246, 0.7021], ["Mg", 0.2731, 0.5968, 0.7895], ["O", 0.8449, 0.5144, 0.6493], ["O", 0.3683, 0.8764, 0.4727], ["Mg", 0.0735, 0.3216, 0.5384], ["Mg", 0.395, 0.3516, 0.7881], ["Hf", 0.455, 0.4262, 0.6911], ["O", 0.869, 0.3534, 0.4686], ["O", 0.7386, 0.542, 0.9525], ["O", 0.0583, 0.8366, 0.7398], ["O", 0.7635, 0.2937, 0.8152], ["O", 0.0615, 0.4237, 0.5873], ["Mg", 0.6486, 0.3872, 0.8546], ["O", 0.3223, 0.4639, 0.743], ["O", 0.8842, 0.695, 0.7049], ["Mg", 0.2045, 0.4388, 0.623], ["O", 0.5, 0.7784, 0.557], ["O", 0.2647, 0.5143, 0.8543], ["Hf", 0.1071, 0.402, 0.8518], ["O", 0.1846, 0.9811, 0.6352], ["O", 0.185, 0.0445, 0.7251], ["Hf", 0.853, 0.0779, 0.614], ["O", 0.0991, 0.1152, 0.4694], ["Mg", 0.3688, 0.382, 0.5363], ["Mg", 0.9235, 0.2819, 0.7135], ["Mg", 0.8205, 0.2592, 0.5272], ["O", 0.5909, 0.841, 0.7267], ["Hf", 0.418, 0.7904, 0.8286], ["Hf", 0.6475, 0.6405, 0.9028], ["Mg", 0.6857, 0.2128, 0.6736], ["O", 0.5652, 0.4252, 0.7973], ["O", 0.4039, 0.0922, 0.6696], ["O", 0.1259, 0.5294, 0.6679], ["Hf", 0.359, 0.9378, 0.6453], ["O", 0.2643, 0.0416, 0.87], ["O", 0.4777, 0.2688, 0.5672], ["Mg", 0.8293, 0.4101, 0.9171], ["O", 0.0446, 0.4747, 0.4994], ["Hf", 0.4778, 0.7221, 0.7084], ["Mg", 0.2316, 0.6477, 0.9038], ["Mg", 0.8756, 0.8019, 0.5542], ["Mg", 0.5524, 0.1211, 0.545], ["O", 0.2413, 0.7724, 0.808], ["Hf", 0.932, 0.6325, 0.8662], ["O", 0.1867, 0.9484, 0.5421], ["O", 0.4345, 0.9436, 0.7996], ["O", 0.5574, 0.553, 0.5798], ["O", 0.5286, 0.4999, 0.8933], ["O", 0.7896, 0.0366, 0.8615], ["Mg", 0.8901, 0.8975, 0.921], ["O", 0.7482, 0.3479, 0.7182], ["O", 0.7621, 0.3496, 0.5724], ["O", 0.5066, 0.0443, 0.8902], ["O", 0.5753, 0.7146, 0.8467], ["O", 0.2891, 0.5203, 0.9444], ["O", 0.2946, 0.7917, 0.5991], ["Mg", 0.638, 0.6775, 0.5427], ["O", 0.0254, 0.205, 0.9534], ["O", 0.7637, 0.53, 0.8689], ["Hf", 0.1315, 0.8723, 0.8533], ["O", 0.9603, 0.1878, 0.5559], ["O", 0.9237, 0.9754, 0.4883], ["Mg", 0.8103, 0.8766, 0.8322], ["O", 0.0329, 0.9785, 0.8938], ["O", 0.5893, 0.5668, 0.7067], ["O", 0.1215, 0.9947, 0.805], ["O", 0.5648, 0.3291, 0.6495], ["O", 0.296, 0.522, 0.5742], ["O", 0.8635, 0.2309, 0.6497], ["O", 0.386, 0.8836, 0.9794], ["O", 0.5047, 0.8096, 0.6454], ["O", 0.4399, 0.676, 0.7748], ["Mg", 0.4306, 0.2213, 0.6267], ["O", 0.7195, 0.1724, 0.4865], ["Mg", 0.6058, 0.3885, 0.5899], ["Hf", 0.4119, 0.1129, 0.8337], ["O", 0.3089, 0.181, 0.783], ["O", 0.7328, 0.7754, 0.5882], ["Mg", 0.3636, 0.9584, 0.9173], ["O", 0.0418, 0.2143, 0.8482], ["O", 0.8012, 0.7648, 0.8866], ["O", 0.1255, 0.6513, 0.982], ["O", 0.2313, 0.2842, 0.51], ["O", 0.7695, 0.632, 0.7698], ["Mg", 0.2231, 0.8977, 0.7613], ["Hf", 0.6481, 0.2716, 0.7683], ["O", 0.5689, 0.1347, 0.8034], ["O", 0.9875, 0.4714, 0.8953], ["O", 0.3207, 0.3397, 0.6576], ["O", 0.6934, 0.0339, 0.6407], ["Hf", 0.6165, 0.902, 0.6015], ["O", 0.7134, 0.2762, 0.9025], ["O", 0.0183, 0.7036, 0.5709], ["Mg", 0.7395, 0.9908, 0.4995], ["Mg", 0.6064, 0.5961, 0.7946], ["Mg", 0.8375, 0.0378, 0.7338], ["O", 0.7636, 0.9985, 0.9476], ["O", 0.2361, 0.0479, 0.9531], ["O", 0.9591, 0.9469, 0.5834]]}, "definitions": "The barrier for holes is the channel's valence edge less the insulator's, and that for electrons is the insulator's conduction edge less the channel's. By our own rule, the glass's valence edge passes over one filled level for every 20 anions, which in oxides usually puts it 0.2 to 0.7 eV under the highest, and with nitrogen can put it further. Its conduction edge passes over up to as many empty levels that are spread over fewer than ten atoms.", "run_times": ["r²SCAN and HSE06 on the channel's crystal in our DFT code (8 atoms): 40 s on 16 vCPUs (AMD EPYC).", "melt, quench and vibrations of the glass with PET-MAD, 6 runs (113 atoms): 3,678 to 3,972 s each on 4 vCPUs (AMD EPYC).", "r²SCAN relaxation of the glass in our DFT code, 6 runs (113 atoms): 161 to 482 s each on 16 vCPUs (AMD EPYC, Intel Xeon).", "levels of the glass in our DFT code, once with HSE06 and twice with dielectric-dependent PBE0, 6 runs (113 atoms): 420 to 601 s each on 16 vCPUs (AMD EPYC).", "melt and quench of the insulator on the channel with PET-MAD, 10 runs (236 atoms): 1,159 to 1,449 s each on 16 vCPUs (AMD EPYC).", "r²SCAN relaxation of the stack in our DFT code, 10 runs (236 atoms): 202 to 686 s each on 16 vCPUs (AMD EPYC, Intel Xeon)."]}